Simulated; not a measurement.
{"series": "on several surfaces: AlMe₂Cl monomer dissociates at its bond to Me", "what_changes": "the surface", "about": "These values are gathered from the members' own records, and the series may have further members that aren't given here. A pair of members is compared in the methods that have both. The methods disagree on it if two put it in opposite orders, each by more than any stated margin, and it's otherwise too close to tell if one is within that margin. Signs are counted likewise. A percentage is null where the mean size is within the margin. Agreement between methods doesn't show that they're right.", "quantities": [{"quantity": "the adsorption energy, in eV", "methods_and_checks": ["Plane-wave PAW DFT on slabs in VASP 6.6.1, with no zero-point terms. A learned potential proposed the structures, r²SCAN+rVV10 converged them, and any other method is a single point on those. This sort of step missed our check against measurements. Against 2 measured activation energies of water's and methanol's sticking on Si(001), with zero-point terms added, r²SCAN+rVV10 was off by 0.45 eV on average (123% of their mean size), and too low in each. On the same structures the error was 0.27 eV (74%) in HSE06-D3(BJ), 0.33 eV (92%) in rev-vdW-DF2, 0.15 eV (40%) in RPBE. An apparent activation energy of sticking is only a rough measure of the saddle's energy from the gas. No precursor was checked. These checks, and any counts of repeated searches, are from calculations in our DFT code, another code. On our DFT code's structures for 81 cases, VASP's barriers and energies differed from that code's by a mean 0.016 eV in r²SCAN+rVV10 (1.4% of their mean size), by 0.009 eV or less in HSE06-D3(BJ) and RPBE (under 1%), and by 0.031 eV in rev-vdW-DF2 (3%). In the 38 quickest of 64 cases that were repeated whole, r²SCAN+rVV10's values differed by a median 0.013 eV (1%). But three of those searches ended with another path or site, and had values up to fourfold, or 1.5 eV, apart. RPBE has no dispersion term, so can put a state that dispersion binds, as it does a large adsorbed molecule, far too high. The methods' agreement is therefore also counted without it."], "members": [{"member": "bare Si(100), with buckled dimers (p(2×2))", "r²SCAN+rVV10": -2.0, "HSE06-D3(BJ)": -2.12, "rev-vdW-DF2": -1.85, "RPBE": -1.16}, {"member": "bare monoclinic HfO₂(-111)", "note": "Its own record lists a doubt.", "r²SCAN+rVV10": -2.98, "HSE06-D3(BJ)": -3.06, "rev-vdW-DF2": -2.58, "RPBE": -1.33}], "agreement": {"margin": 0.03, "all methods but RPBE": {"on_each_member's_sign": {"agree": 2, "disagree": 0}, "on_each_pair's_order": {"agree": 1, "disagree": 0}}, "all methods": {"on_each_member's_sign": {"agree": 2, "disagree": 0}, "on_each_pair's_order": {"agree": 1, "disagree": 0}}, "HSE06-D3(BJ) against r²SCAN+rVV10": {"on_each_member's_sign": {"agree": 2, "disagree": 0}, "on_each_pair's_order": {"agree": 1, "disagree": 0}, "mean_difference": -0.1, "mean_absolute_difference_as_percent_of_the_mean_size": 4.0, "mean_absolute_difference_in_changes_between_members_as_percent_of_their_mean_size": 4.1}, "rev-vdW-DF2 against r²SCAN+rVV10": {"on_each_member's_sign": {"agree": 2, "disagree": 0}, "on_each_pair's_order": {"agree": 1, "disagree": 0}, "mean_difference": 0.275, "mean_absolute_difference_as_percent_of_the_mean_size": 11.0, "mean_absolute_difference_in_changes_between_members_as_percent_of_their_mean_size": 25.5}, "RPBE against r²SCAN+rVV10": {"on_each_member's_sign": {"agree": 2, "disagree": 0}, "on_each_pair's_order": {"agree": 1, "disagree": 0}, "mean_difference": 1.25, "mean_absolute_difference_as_percent_of_the_mean_size": 50.0, "mean_absolute_difference_in_changes_between_members_as_percent_of_their_mean_size": 82.7}}}, {"quantity": "the reaction energy, in eV", "methods_and_checks": ["Plane-wave PAW DFT on slabs in VASP 6.6.1, with no zero-point terms. A learned potential proposed the structures, r²SCAN+rVV10 converged them, and any other method is a single point on those. This sort of step missed our check against measurements. Against 2 measured activation energies of water's and methanol's sticking on Si(001), with zero-point terms added, r²SCAN+rVV10 was off by 0.45 eV on average (123% of their mean size), and too low in each. On the same structures the error was 0.27 eV (74%) in HSE06-D3(BJ), 0.33 eV (92%) in rev-vdW-DF2, 0.15 eV (40%) in RPBE. An apparent activation energy of sticking is only a rough measure of the saddle's energy from the gas. No precursor was checked. These checks, and any counts of repeated searches, are from calculations in our DFT code, another code. On our DFT code's structures for 81 cases, VASP's barriers and energies differed from that code's by a mean 0.016 eV in r²SCAN+rVV10 (1.4% of their mean size), by 0.009 eV or less in HSE06-D3(BJ) and RPBE (under 1%), and by 0.031 eV in rev-vdW-DF2 (3%). In the 38 quickest of 64 cases that were repeated whole, r²SCAN+rVV10's values differed by a median 0.013 eV (1%). But three of those searches ended with another path or site, and had values up to fourfold, or 1.5 eV, apart. RPBE has no dispersion term, so can put a state that dispersion binds, as it does a large adsorbed molecule, far too high. The methods' agreement is therefore also counted without it."], "members": [{"member": "bare Si(100), with buckled dimers (p(2×2))", "r²SCAN+rVV10": -2.87, "HSE06-D3(BJ)": -2.93, "rev-vdW-DF2": -2.64, "RPBE": -1.83}, {"member": "bare monoclinic HfO₂(-111)", "note": "Its own record lists a doubt.", "r²SCAN+rVV10": -2.57, "HSE06-D3(BJ)": -2.68, "rev-vdW-DF2": -2.18, "RPBE": -0.89}], "agreement": {"margin": 0.03, "all methods but RPBE": {"on_each_member's_sign": {"agree": 2, "disagree": 0}, "on_each_pair's_order": {"agree": 1, "disagree": 0}}, "all methods": {"on_each_member's_sign": {"agree": 2, "disagree": 0}, "on_each_pair's_order": {"agree": 1, "disagree": 0}}, "HSE06-D3(BJ) against r²SCAN+rVV10": {"on_each_member's_sign": {"agree": 2, "disagree": 0}, "on_each_pair's_order": {"agree": 1, "disagree": 0}, "mean_difference": -0.085, "mean_absolute_difference_as_percent_of_the_mean_size": 3.1, "mean_absolute_difference_in_changes_between_members_as_percent_of_their_mean_size": 16.7}, "rev-vdW-DF2 against r²SCAN+rVV10": {"on_each_member's_sign": {"agree": 2, "disagree": 0}, "on_each_pair's_order": {"agree": 1, "disagree": 0}, "mean_difference": 0.31, "mean_absolute_difference_as_percent_of_the_mean_size": 11.4, "mean_absolute_difference_in_changes_between_members_as_percent_of_their_mean_size": 53.3}, "RPBE against r²SCAN+rVV10": {"on_each_member's_sign": {"agree": 2, "disagree": 0}, "on_each_pair's_order": {"agree": 1, "disagree": 0}, "mean_difference": 1.36, "mean_absolute_difference_as_percent_of_the_mean_size": 50.0, "mean_absolute_difference_in_changes_between_members_as_percent_of_their_mean_size": 213.3}}}]}